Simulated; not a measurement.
{"formula": "Ge2SiO6", "space_group": "C2/c", "property": "vacancy", "of": {"defect": "Si vacancy", "charge": 0}, "method": {"name": "r²SCAN supercell, relaxed in a fixed cell", "program": "dft", "known_error": "In 25 pure metals the vacancy's energy was 0.3 eV from the measured one on average and up to 1.1 eV off, and five vacancies other than O's in compounds with a gap were 0.2 to 1.1 eV too low; no alloy or metallic compound was checked, and of magnetic compounds only two oxides, whose O vacancies were 0.3 and 0.9 eV too high."}, "notes": ["It is in a supercell of 72 atoms that repeats every 10.6 Å.", "In the compound the chemical potential of Si is at most its element's, and wherever it is lower, the vacancy costs less by as much.", "Only the neutral defect was calculated, though in a crystal with a gap a charged one may cost less.", "The remaining notes are on the crystal's structure and ground state.", "The crystal's structure is within 0.1 Å of space group Ibam.", "The gap in r²SCAN is typically 20 to 30% too narrow, by our tests."], "values": {"formation_energy_with_its_atom_put_in_its_element_eV": 11.48, "the_same_with_no_atom_moved_eV": 15.89, "element_as": "Si (space group Fd-3m)", "change_of_net_moment_muB": 2.0}, "structure": {"cell": {"a": 10.689, "b": 11.198, "c": 5.162, "beta": 118.77}, "sites": [["Ge", "8f", 0.2495, 0.0839, 0.378], ["Si", "4e", 0, 0.2509, 0.25], ["O", "8f", 0.0983, 0.3329, 0.537], ["O", "8f", 0.0989, 0.169, 0.1604], ["O", "8f", 0.2485, 0.0496, 0.7076]], "relaxed_in": "r²SCAN", "starting_structure": "a calculated one from the Alexandria database"}, "ground_state": {"method": "r²SCAN", "program": "dft", "energy_above_hull_meV_per_atom": 76, "magnetic_order": "none"}, "notes_on_the_results": {"notes": ["Relaxing moves the nearest atoms: 4 O by between 0.04 Å inwards and 0.90 Å outwards. That counts only the distance from the site, and the whole move is up to 1.68 Å. The distances that shorten by 0.4 Å or more, to under 3.6 Å, are 1 O–O from 2.60 to 1.20 Å, 2 Ge–O from 3.51 to 1.78 Å, 2 Ge–Ge from 3.93 to 3.08 Å, 1 Ge–O from 4.43 to 3.46 Å, 1 O–Si from 4.38 to 3.31 Å, 2 O–Si from 3.99 to 3.40 Å and 19 more, which may include new bonds. Further out, 5 O move by 0.7 to 1.0 Å.", "The crystal's gap in r²SCAN is 4.66 eV, and the vacancy leaves 2.0 electrons in it, about 0.8 eV above the valence band, and 2.0 empty states in it, about 4.0 eV above the valence band.", "A learned potential (PET-OMat) gave DFT its first guess. It also pushed the atoms around this vacancy to look for other minima, and the lowest that it reached in that way led DFT to the form that counts. Such a search can miss a still lower one. Eight further starting structures for DFT had a new bond or two between the vacancy's anions, or one anion moved into the empty site. Those gave no clearly lower form. Also relaxed: the same site from a starting structure with bonded anions, 0.77 eV higher (its largest move is O's 2.08 Å, its shortest new contact is O–O at 1.40 Å and its highest filled level lies about 1.3 eV above the valence band); the same site from the undistorted crystal, 1.35 eV higher (its largest move is O's 0.78 Å, its shortest new contact is O–O at 1.47 Å and its highest filled level lies about 0.9 eV above the valence band); the same site from a starting structure with bonded anions, 1.79 eV higher (its largest move is O's 0.84 Å, its shortest new contact is O–O at 1.47 Å and its highest filled level lies about 1.3 eV above the valence band); the same site from a starting structure with an anion in the empty site, 1.95 eV higher; the same site from a starting structure with an anion in the empty site, 2.77 eV higher; the same site from a starting structure with bonded anions, 5.83 eV higher."]}, "run_times": {"this_property": ["The learned potential PET-OMat, relaxations of a supercell with a vacancy (71 atoms, 1 defect position): 3.6 min on 16 vCPUs (AMD EPYC).", "r²SCAN relaxation in a fixed cell, 13 runs (6 k-points): from 25 s (71 atoms, 10 steps) to 2.9 min (71 atoms, spin-polarised, 21 steps) on 16 vCPUs (AMD EPYC), summing to 11 min.", "r²SCAN single point, 24 runs: from 18 s to 3.4 min (both of those: 71 atoms, 6 k-points, spin-polarised) on 16 vCPUs (AMD EPYC), summing to 13 min.", "r²SCAN single point, 2 runs (18 atoms): 8 s (24 k-points) and 11 s (72 k-points) on 4 vCPUs (AMD EPYC).", "Together these used 7.3 vCPU-hours.", "Its runs, timed or not, include those on the perfect crystal, but not any shared ones behind its element's energy."]}}